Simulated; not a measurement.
{"formula": "Rb2Bi2NpS6", "space_group": "C2/m", "property": "orbital make-up of the electronic states", "method": {"name": "r²SCAN+rVV10, with Löwdin's projections of the states", "program": "our DFT code", "known_error": "In our tests on 61 crystals, our DFT code and VASP agreed within 0.05 eV on a centre and 1 point on a share nine times in ten, but another choice of orbitals often changes a share by 10 to 60% of itself, and typically moves a centre by 0.1 eV, or by 0.3 for an early metal's d and 0.7 for a metal's p."}, "notes": ["Our DFT code projects the states on free atoms' orbitals, made orthogonal by Löwdin's method, and our own script averages over energy, so counts and shares are approximate.", "A shell's centre is the mean energy of the middle 80% of its filled states, over all its element's atoms, and its marks are the means around their 10% and 90% points. Its count includes its share of the bonds, so a formally empty shell has one too.", "Energies are from the valence-band top, and states are counted down to −12 eV, or −17 for Rb 4p, Bi 6s, Bi 6p, Np 6d and S 3p. A shell may have gaps between its marks, so its centre is a mean and needn't be a level. Weight in a distant band can pull a mark far out, and the centre too.", "In reality the 5f states of Np are much changed by spin–orbit coupling and by correlation, which are left out, so their figures are only a rough guide.", "The shares of the highest filled and the lowest empty state are means over any states that are degenerate with them. Those within 0.3 eV can differ, since a flatter band nearby can outweigh that state.", "The rest of the states lies in shells that aren't named, such as most elements' outer s, or in no orbital, as between the atoms. Most metals' empty p shells aren't projected on, so their neighbours' counts and shares take in part of that weight.", "The d shell of Np is wide enough to take in part of the neighbours' states, so its weight in the filled states can be too high.", "These states are calculated without spin–orbit coupling, which would split Bi 6p and Rb 4p.", "The remaining notes are on the crystal's structure and ground state.", "A partly filled 5f shell has several states in r²SCAN, and a calculation can end in one that is up to 0.1 eV per atom above the lowest, with another gap and another ranking of the magnetic orders.", "The ground state's moments on neptunium are the spins alone, without the orbital moments that spin–orbit coupling brings. The real moments on neptunium, and their order, may be quite different, or they may vanish.", "r²SCAN puts the filled 5f levels of neptunium too high and the empty ones too low, so the real gap may be much wider than r²SCAN's.", "With spin–orbit coupling a gap in r²SCAN+rVV10 is usually too narrow, so it needn't be nearer the real one than the gap without.", "r²SCAN+rVV10 can choose the wrong magnetic order, or give one to a crystal that really has none."], "structure": {"cell": {"a": 7.05, "b": 12.177, "c": 8.133, "beta": 107.47}, "sites": [["Rb", "4g", 0, 0.1713, 0], ["Bi", "4h", 0, 0.3326, 0.5], ["Np", "2c", 0, 0, 0.5], ["S", "4i", 0.2505, 0, 0.3059], ["S", "8j", 0.2274, 0.1611, 0.6943]], "relaxed_in": "r²SCAN+rVV10", "starting_structure": "a calculated one from the Alexandria database"}, "values": {"filled_shells": {"Rb 4p": {"electrons_per_atom": 6.0, "centre_eV": -10.81, "lower_mark_eV": -11.1, "upper_mark_eV": -10.6}, "Bi 6s": {"electrons_per_atom": 2.0, "centre_eV": -9.91, "lower_mark_eV": -13.4, "upper_mark_eV": -2.5}, "Bi 6p": {"electrons_per_atom": 2.1, "centre_eV": null, "lower_mark_eV": null, "upper_mark_eV": -2.6}, "Np 6d": {"electrons_per_atom": 2.3, "centre_eV": null, "lower_mark_eV": null, "upper_mark_eV": -1.3}, "Np 5f": {"electrons_per_atom": 3.9, "centre_eV": -0.86, "lower_mark_eV": -1.9, "upper_mark_eV": -0.3}, "S 3p": {"electrons_per_atom": 4.7, "centre_eV": -2.2, "lower_mark_eV": -4.0, "upper_mark_eV": -1.1}}, "shares_within_0.3_eV_of_the_valence_band_top_percent": {"Np 5f": 47, "S 3p": 44, "Bi 6s": 5, "Bi 6p": 1, "Np 6d": 1, "the rest": 1}, "shares_within_0.3_eV_of_the_conduction_band_bottom_percent": {"Np 5f": 83, "S 3p": 13, "Bi 6p": 1, "the rest": 3}, "shares_of_the_highest_filled_state_percent": {"S 3p": 57, "Np 5f": 34, "Bi 6s": 7, "the rest": 2}, "shares_of_the_lowest_empty_state_percent": {"Np 5f": 78, "S 3p": 16, "Bi 6p": 2, "the rest": 4}}, "ground_state": {"method": "r²SCAN+rVV10", "program": "our DFT code", "energy_above_hull_meV_per_atom": 0, "magnetic_order": "antiferromagnetic"}, "notes_on_the_results": {"notes": ["Part of Bi 6p lies far down, among the s bands, which pull its lower mark down to −11.9 eV, and can pull its centre too, which comes out at −4.39 eV, so neither is given as a value.", "Part of Np 6d lies far down, among the s bands, which pull its lower mark down to −12.5 eV, and can pull its centre too, which comes out at −4.54 eV, so neither is given as a value.", "The highest energy at which Rb 4p holds most of the states is −10.54 eV, with no empty range between that and the next filled states."]}, "run_times": {"this_property": ["Our DFT code, r²SCAN+rVV10 single point with density of states (22 atoms, 48 k-points, 280-point k-mesh for the density of states, spin-polarised): 5.9 min on 16 vCPUs (Intel Xeon)."]}}